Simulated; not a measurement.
{"step": "MoOCl4* + SiI3* → MoOCl3* + SiClI3*", "face": "tetragonal MoSi₂(110)", "about": "Part of a network of reactions for the thermal atomic layer deposition of MoSi2 on itself. The slab was cut from the crystal at rev-vdW-DF2's lattice (a = 3.215, c = 7.867 Å), and is 6.8 Å thick, with its lowest 50% of atoms held and Mo and Si outermost. In rev-vdW-DF2 its surface energy is 8% above that of the lowest face that was tried, (112), at chemical potentials midway between those of the film's equilibria with its two neighbouring solids. In rev-vdW-DF2's tests of this slab with Cl, CO and an adatom, a finer k-mesh than the energies' moved an energy of adsorption by up to 0.005 eV (0.2%), a wider cell (where the site was the same) by 0.007 eV (0.3%), and more held layers by 0.04 eV (2.1%), where the percentages are of those energies' mean size. The film is taken to be this form of the crystal, though it may grow in another, or be amorphous.", "method": "Plane-wave PAW DFT in our DFT code. rev-vdW-DF2 made the structures and vibrations, from starts that learned potentials proposed, and r²SCAN+rVV10, optB88-vdW and RPBE are single points on those structures. optB88-vdW is close kin to rev-vdW-DF2, so their agreement shows little, and RPBE has no dispersion, so it binds large fragments too weakly. A star marks what is adsorbed. Each fragment is alone in its cell on a clean face, where a film that grows is crowded and rough. Energies are electronic, with no zero-point energy unless they say so. The slab is Mo36Si72, with its lowest 54 atoms held, in a cell of 1.61 nm² by 25 Å, with a dipole correction. Its k-mesh is 2×2 shifted for structures and 3×3 shifted for energies, which are extrapolated from a Gaussian smearing of 0.2 eV. Each energy had a search for lower electronic states. rev-vdW-DF2's also tested for a magnet, and the other methods have spin only where it found one. Wavenumbers are with the slab held still, so by the reduced mass the stretch of a bond to one of its atoms is too low, by up to about half where that atom is much the lighter. Reactants and products are each at their lowest found, and apart, from runs that aren't among those timed here. For a metal complex that any cycle doses, a whole silane, H2, O2, O3 and N2O, that is only among the forms in which it lands from the gas. Atoms count as bonded within 1.22 times the sum of their covalent radii plus 0.1 Å, and hollows of different stacking aren't told apart.", "search": "The learned potential PET-MAD began 18 scans and 40 guesses with the bonds half made, and refined the lowest, which it also tried at 24 other places. Another learned potential climbed from 32 copies of the lowest tops. DFT tried 4 of the lowest paths, and a lower one may exist. Moves between sites and conformers are taken to be faster than the step. One calculator jumped between all these structures, which is the likely cause of any warning on its trajectory's energy.", "known_errors": ["Against 15 barriers of small molecules on Ru, Rh, Ir and NiAl, derived from measurements (three are those of functionals that match molecular beams, one of them RPBE), the mean absolute error was 0.41 eV (46% of the mean size) in rev-vdW-DF2, 0.50 (55%) in r²SCAN+rVV10, 0.35 (39%) in optB88-vdW and 0.16 (18%) in RPBE. On average rev-vdW-DF2 put the 7 from the gas 0.56 eV (77%) too low, the 5 splittings on the surface 0.29 eV (31%) too low and the 3 recombinations 0.28 eV (22%) too high. In rev-vdW-DF2, 29 differences between them of over 0.2 eV (0.87 on average) were 58% off, and 86% had the right sign. So rev-vdW-DF2 missed our pass mark (0.2 eV and 25%, with differences under 50% off and 85% right in sign). RPBE met it. Trends between faces are barely tested. No measured case had a halogen, a precursor or a large ligand, or was on Mo or a silicide.", "In all 26 whole reactions that were checked against tabulated enthalpies (of metal halides, carbonyls and RuO₄), all four methods put the way from the gaseous precursor to the film too far uphill, by a mean 1.6 to 1.9 eV a molecule (47% to 57% of the mean size). Their spread doesn't show this error, and how it's shared among the steps is unknown.", "A random 162 steps were searched again on PET-MAD alone, about three times as hard and from another seed. In rev-vdW-DF2 its top was over 0.1 eV lower (about 14% of a typical barrier) in 24, and that much higher in 11. Only 10 of the lower ones were converged saddles that lead to the products, and those were at most 0.5 eV lower.", "As a test of the program alone, VASP made r²SCAN+rVV10 single points on the same structures for 1099 steps of smaller fragments without spin. Its barriers differed from our DFT code's by a mean 0.004 eV (0.6% of their mean size), and by at most 0.03."], "outcome": "The top is a saddle that was converged on DFT's forces, with a negative curvature along its mode. DFT relaxations from its two sides gave the structures before and after it. Those could stop at 0.05 eV/Å, so either may be a shelf and no true minimum.", "top_above_the_reactants_eV": {"rev-vdW-DF2": 0.98, "r²SCAN+rVV10": 0.95, "optB88-vdW": 0.91, "RPBE": 1.29, "range": "0.38 eV, 37% of their mean size (0.07 eV without RPBE)"}, "reaction_energy_eV": {"rev-vdW-DF2": -0.24, "r²SCAN+rVV10": -0.25, "optB88-vdW": -0.27, "RPBE": -0.13, "range": "0.14 eV, 63% of their mean size (0.03 eV without RPBE)", "signs": "agree"}, "rates": {"about": "By transition-state theory, at kT/h over the highest in free energy of the top and the two sides, with no tunnelling, diffusion or count of equivalent paths. Where two fragments meet, a constant is per site, and is to be multiplied by both coverages. The adsorbate's atoms vibrate harmonically on a rigid slab, with imaginary modes and those under 50 cm⁻¹ raised to that, which understates the entropy of what is loosely bound.", "°C": [200, 300, 400], "forward": {"rev-vdW-DF2_zero_point_change_to_the_top_eV": 0.01, "rev-vdW-DF2_prefactor_over_the_top_at_300_°C_per_s": "5.7e+11", "log10_rate_constant_per_s": {"rev-vdW-DF2": [1.2, 3.0, 4.3], "r²SCAN+rVV10": [1.5, 3.3, 4.5], "optB88-vdW": [1.9, 3.6, 4.8], "RPBE": [-2.1, 0.3, 2.0], "range": [4.0, 3.3, 2.8], "range_without_RPBE": [0.7, 0.6, 0.5]}}, "backward": {"rev-vdW-DF2_zero_point_change_to_the_top_eV": 0.01, "rev-vdW-DF2_prefactor_over_the_top_at_300_°C_per_s": "9.0e+11", "log10_rate_constant_per_s": {"rev-vdW-DF2": [-1.1, 1.2, 2.8], "r²SCAN+rVV10": [-0.9, 1.3, 2.9], "optB88-vdW": [-0.7, 1.5, 3.1], "RPBE": [-3.2, -0.6, 1.3], "range": [2.5, 2.1, 1.8], "range_without_RPBE": [0.4, 0.3, 0.3]}}}, "in_rev-vdW-DF2": {"apart": {"MoOCl4*": "Mo to 2 Mo and 2 Si; Cl to 1 Mo; Cl to 1 Mo and 1 Si (×2); O to 1 Mo", "SiI3*": "I to 1 Mo (×2); Si to 1 Mo and 1 Si", "MoOCl3*": "Mo to 2 Mo and 2 Si; Cl to 1 Mo (×3); O to 1 Mo", "SiClI3*": "Si to 1 Si; I to 1 Mo (×3)"}, "along_the_path": {"before": {"eV_against_the_top_on_the_structures_mesh": 0.0, "parting_Mo1–Cl3_Å": 2.68, "forming_Cl3–Si8_Å": 2.92, "bonded": "Mo to 2 Mo and 2 Si; Cl to 1 Mo (×3); O to 1 Mo and 1 Si; I to 1 Mo (×2); Si to 1 Si"}, "top": {"eV_against_the_top_on_the_structures_mesh": 0.0, "parting_Mo1–Cl3_Å": 2.79, "forming_Cl3–Si8_Å": 2.77, "bonded": "Mo to 2 Mo and 2 Si; Cl to 1 Mo (×3); O to 1 Mo and 1 Si; I to 1 Mo (×2); Si to 1 Si"}, "after": {"eV_against_the_top_on_the_structures_mesh": -0.24, "parting_Mo1–Cl3_Å": 3.94, "forming_Cl3–Si8_Å": 2.28, "bonded": "Mo to 2 Mo and 2 Si; Cl to 1 Mo (×3); O to 1 Mo and 1 Si; I to 1 Mo (×2); Si to 1 Si"}}, "at_the_top": {"bonds_to_the_slab_Å": {"Mo1–Si(s)": [2.41, 2.56], "Mo1–Mo(s)": [2.83, 3.19], "Cl3–Mo(s)": [2.55], "Cl4–Mo(s)": [2.5], "Cl5–Mo(s)": [2.55], "O6–Si(s)": [1.71], "O6–Mo(s)": [2.15], "I7–Mo(s)": [2.83], "Si8–Si(s)": [2.55], "I9–Mo(s)": [2.88]}, "own_bonds_Å": {"Mo1–Cl2": 2.37, "Mo1–Cl3": 2.79, "Mo1–Cl4": 2.47, "Mo1–Cl5": 2.45, "Mo1–O6": 2.17, "I7–Si8": 2.68, "Si8–I9": 2.65, "Si8–I10": 2.5}, "bader_charge_e": -2.39, "bader_charges_e": {"Mo1": 1.17, "Cl2": -0.51, "Cl3": -0.54, "Cl4": -0.54, "Cl5": -0.49, "O6": -1.32, "I7": -0.31, "Si8": 0.85, "I9": -0.33, "I10": -0.35}, "work_function_eV": {"clean": 4.45, "with_it": 5.29}, "d_band_centre_of_the_bonded_atoms_when_clean_eV": -0.11, "largest_move_of_a_slab_atom_Å": 0.32, "wavenumbers_cm-1": "31i 24 29 38 53 69 74 78 86 88 96 99 112 113 121 158 170 193 207 213 223 243 255 260 291 331 346 354 423 577", "structure_Å": "Mo1 0.00 0.00 1.91; Cl2 0.33 -0.44 4.21; Cl3 -0.78 -2.67 2.22; Cl4 -2.34 0.53 2.48; Cl5 1.86 1.53 2.32; O6 1.79 -1.12 1.42; I7 -2.82 -7.39 2.76; Si8 -2.55 -4.73 2.76; I9 -4.91 -3.53 2.84; I10 -1.75 -4.54 5.12; Si(s) -0.28 1.85 0.16; Si(s) -0.40 -1.02 -0.24; Mo(s) -2.52 0.35 -0.01; Mo(s) 2.04 0.48 0.00; Mo(s) -0.28 -3.55 -0.12; Si(s) 1.98 -2.30 0.20; Mo(s) -2.58 -7.49 -0.06; Si(s) -2.48 -4.85 0.21; Mo(s) -4.84 -3.50 -0.04"}}, "notes": ["Whatever has over nine atoms other than H is in a wider cell than the rest. Each energy is taken against its own cell's clean slab."], "run_times": ["a search for a fragment's poses with the learned potential PET-MAD (114 atoms): 1,555 s on 16 vCPUs (Intel Xeon).", "a search for a step's saddles with the learned potential PET-MAD (118 atoms): 1,737 s on 16 vCPUs (AMD EPYC).", "rev-vdW-DF2 search for a saddle and its ends in our DFT code, with the learned potential PET-MAD choosing the steps, 2 runs (118 atoms): 1,111 to 1,337 s each on 16 vCPUs (AMD EPYC, Intel Xeon).", "rev-vdW-DF2 relaxation of a slab in our DFT code (108 atoms): 53 s on 16 vCPUs (Intel Xeon).", "rev-vdW-DF2 single point on a slab in our DFT code, with a search for lower electronic states, 3 runs (108 to 118 atoms): 39 to 999 s each on 16 vCPUs (AMD EPYC, Intel Xeon).", "r²SCAN+rVV10 single point on a slab in our DFT code, with a search for lower electronic states, 2 runs (108 to 118 atoms): 224 to 594 s each on 16 vCPUs (AMD EPYC, Intel Xeon).", "optB88-vdW single point on a slab in our DFT code, with a search for lower electronic states, 2 runs (108 to 118 atoms): 76 to 87 s each on 16 vCPUs (AMD EPYC).", "RPBE single point on a slab in our DFT code, with a search for lower electronic states, 2 runs (108 to 118 atoms): 95 to 136 s each on 16 vCPUs (Intel Xeon).", "searches for saddles and their ends with a learned potential, and not DFT (118 atoms): 18 s on one shared H100.", "rev-vdW-DF2 force constants of an adsorbate by finite differences in our DFT code, 2 runs (118 atoms): 1,560 to 1,571 s each on 16 vCPUs (Intel Xeon)."]}